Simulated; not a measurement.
{"formula": "Tb3Au3Sb4", "space_group": "I-43d", "property": "electric field gradients and quadrupole couplings", "method": {"name": "r²SCAN", "program": "our DFT code", "known_error": "In our tests on 74 crystals, 83 quadrupole couplings of various elements lay typically 10% from the measured ones, and within 25% four times in five, though small ones can be far off."}, "notes": ["The gradients are for atoms at rest. Vzz is the tensor's principal value of largest size. A coupling is the size of eQVzz/h, for the isotope's tabulated quadrupole moment Q (Stone, IAEA, INDC(NDS)-0833, 2021). The gradients are calculated with harder PAW data than usual, which can change the gradients at elements other than Au by about a tenth.", "Spin–orbit coupling is left out, which can move the gradients at and beside Au and Sb. In our tests it moved some heavy elements' by next to nothing, and Bi's in Bi₂Se₃ by over half.", "Any hyperfine field from the 4f moments of Tb is left out.", "The remaining notes are on the crystal's structure and ground state.", "Tb is calculated as trivalent, with its 4f electrons held in the core, so their moment and levels are left out. Its PAW file is pslibrary's, regenerated with an added f projector that was set by agreement with VASP.", "The ground state's values with spin–orbit coupling are our DFT code's without it, plus the changes that VASP finds in r²SCAN, since our DFT code can't add it with our PAW files that hold 4f electrons in the core."], "caution": "The crystal's structure or ground state is in some doubt; see the notes after the results.", "structure": {"cell": {"a": 9.904}, "sites": [["Tb", "12a", 0.375, 0, 0.25], ["Au", "12b", 0.875, 0, 0.25], ["Sb", "16c", 0.0871, 0.0871, 0.0871]], "relaxed_in": "r²SCAN", "starting_structure": "a calculated one from the Open Quantum Materials Database"}, "values": {"sites": {"Tb": {"Vzz_1e21_V_per_m2": null}, "Sb": {"Vzz_1e21_V_per_m2": -23.4, "asymmetry": 0.0, "isotope": "121Sb", "quadrupole_coupling_size_MHz": 307, "highest_NQR_line_MHz": 92.0}}}, "ground_state": {"method": "r²SCAN", "program": "our DFT code", "energy_above_hull_meV_per_atom": 0, "magnetic_order_without_4f_moments": "none"}, "notes_on_the_results": {"notes": ["In 10²¹ V/m², Vzz comes out as +5.06 (asymmetry 0.00) at Tb. That isn't given as a value, since the 4f electrons are frozen as a round shell, which leaves out their own gradient.", "Among the atoms of Au, Vzz lies along 3 different directions.", "By Löwdin's projections, Au's d orbitals hold 9.58 electrons, and dxy + dx²−y² − (dxz + dyz)/2 − dz² is +0.03, with z along the axis of Vzz. These counts move charge from anions to cations, so they compare only between sites with like neighbours, and to about 0.03 electron. A positive imbalance makes Vzz more positive, but uneven p orbitals, which aren't counted, often outweigh it.", "The remaining notes are on the crystal's structure and ground state.", "Without spin–orbit coupling, a narrow gap in r²SCAN of a compound of Sb, Te, Hg or Tl can be too wide as well as too narrow."]}, "run_times": {"this_property": ["Our DFT code, r²SCAN single point with electric field gradients (20 atoms, 5×5×5 k-mesh, 800 eV cutoff): 76 s on 4 vCPUs (AMD EPYC).", "Our DFT code, r²SCAN single point (20 atoms, 5×5×5 k-mesh): 37 s on 4 vCPUs (AMD EPYC).", "Together these used 7.5 vCPU-minutes."]}}